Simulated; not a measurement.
{"formula": "Zr3Ir2AuZn3", "space_group": "P-62m", "property": "Mössbauer parameters", "of": {"nucleus": "197Au"}, "method": {"name": "r²SCAN", "program": "dft", "known_error": "Those of linear gold(I) were 11 to 38% too small, and those of square-planar gold(III) up to 1.9 mm/s off, most of all where the measured one is near zero."}, "notes": ["Spin–orbit coupling is left out, which can move the gradients at and beside Ir and Au. In our tests it moved some heavy elements' by next to nothing, and Bi's in Bi₂Se₃ by over half.", "The line was fitted to shifts from −1.47 to +2.45 mm/s, so one outside that range may be further off."], "values": {"sites": {"Au": {"isomer_shift_mm_per_s": null, "quadrupole_splitting_mm_per_s": 2.54, "Vzz_1e21_V_per_m2": 24.0, "asymmetry": 0, "Vzz_axis": "along c"}}}, "structure": {"cell": {"a": 7.338, "c": 3.336}, "sites": [["Zr", "3f", 0.4037, 0, 0], ["Ir", "2d", "1/3", "2/3", 0.5], ["Au", "1a", 0, 0, 0], ["Zn", "3g", 0.725, 0, 0.5]], "relaxed_in": "r²SCAN", "starting_structure": "a calculated one from the Open Quantum Materials Database"}, "ground_state": {"method": "r²SCAN", "program": "dft", "energy_above_hull_meV_per_atom": 12, "magnetic_order": "none"}, "notes_on_the_results": {"notes": ["The parameters are for atoms at rest. Velocities are for the γ ray of 77.3 keV. The splitting has the sign of eQVzz, for the ground level's tabulated quadrupole moment Q of +547 mb (Stone, IAEA, INDC(NDS)-0833, 2021).", "At Au the isomer shift comes out as +4.80 mm/s.", "By Löwdin's projections in the DFT code, Au's d orbitals hold 9.67 electrons, and dxy + dx²−y² − (dxz + dyz)/2 − dz² is −0.06, with z along the axis of Vzz. These counts move charge from anions to cations, so they compare only between sites with like neighbours, and to about 0.03 electron. A positive imbalance makes Vzz more positive, but uneven p orbitals, which aren't counted, often outweigh it.", "The isomer shift is against a source in Pt, from the density at the nucleus by a straight line that is fitted to the measured shifts of 12 sites. It misses those by nearly a fifth of their range, so the shift isn't given as a value."]}, "run_times": {"this_property": ["r²SCAN single point with electric field gradients (9 atoms, 2,904 k-points): 59 s on 4 vCPUs (Intel Xeon).", "r²SCAN single point with electric field gradients on a coarser k-mesh as a check (9 atoms, 1,539 k-points): 98 s on 4 vCPUs (Intel Xeon).", "r²SCAN single point (9 atoms, 735 k-points): 34 s on 4 vCPUs (AMD EPYC).", "Together these used 13 vCPU-minutes."]}}